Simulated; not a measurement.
{"formula": "Ti2VAl2", "space_group": "Amm2", "property": "a calculation that gave no result", "of": {"calculation": "the spins' linear response", "settings": {"transition": "Néel", "functional": "r2SCAN"}}, "method": {"name": "the spins' linear response, for the crystal as relaxed in r²SCAN", "program": "dft"}, "notes": ["The remaining notes are on the crystal's structure and ground state.", "r²SCAN can give a metal moments that are too large, or that the real one lacks, and can choose the wrong order."], "structure": {"cell": {"a": 2.68, "b": 4.346, "c": 13.415}, "sites": [["Ti", "2a", 0, 0, 0], ["Ti", "2a", 0, 0, 0.2004], ["V", "2a", 0, 0, 0.3956], ["Al", "2b", 0.5, 0, 0.5903], ["Al", "2b", 0.5, 0, 0.8095]], "relaxed_in": "r²SCAN", "starting_structure": "a calculated one from the Alexandria database"}, "ground_state": {"method": "r²SCAN", "program": "dft", "energy_above_hull_meV_per_atom": 84, "magnetic_order": "antiferromagnetic"}, "notes_on_the_results": {"notes": ["The calculation in r²SCAN gave no ordering temperature. The response couldn't be completed, as happens where a moment dies on the finer mesh or the state is unstable, so there are no values."]}, "run_times": {"this_calculation": ["r²SCAN single point (10 atoms, 120 k-points, spin-polarised, light settings): 15 s on 4 vCPUs (Intel Xeon).", "r²SCAN single point with exchange couplings, stopped by an error (10 atoms, 576 k-points, spin-polarised): 6.5 min on 16 vCPUs (Intel Xeon).", "Together these used 1.8 vCPU-hours."]}}